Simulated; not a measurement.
{"material": "amorphous Ge₃₂Se₆₈", "family": "infrared chalcogenide glasses", "design": {"base": "Se", "second": "Ge", "second_percent": 32, "third": null, "third_percent": 0, "fourth": null, "fourth_percent": 0}, "nominal_atomic_percent": {"Ge": 32.0, "Se": 68.0}, "method": "One cell of this glass, which learned potentials quenched from the melt and DFT then relaxed. One cell's values scatter about the glass's. The melts were cooled under a load, which was chosen to bring six trial glasses near their measured densities. So fast a quench leaves more disorder than a real glass has, and the composition may really crystallise or unmix. VASP then calculated the cells in r²SCAN+rVV10 at one k-point, without spin. A cell counts as relaxed if no force is over 0.15 eV/Å. A learned potential proposes how the ions follow a strain or a field, and directions in which it slides are pinned. That can leave one cell's modulus a fifth too high. The moduli are Voigt's averages, an upper bound. Neighbours are counted within 0.4 Å of the sum of their covalent radii but not across four-membered rings, and their means are over the atoms. The mean bond length averages each kind of bond's median. The formation energy is from the elements' crystals and molecules, whose runs had their own cutoff and k-meshes, with no correction. The electrons' responses are plain r²SCAN's. The spectrum is of independent electrons on a finer mesh, with the empty bands raised by HSE06's shift. Tauc's line is fitted where α is 100,000 to 400,000 per cm. The index is at 1550 nm, from that spectrum alone. The index leaves out the defects' absorption, below the Tauc gap or under 0.25 eV in r²SCAN. A nearly gapless cell's index can be a fifth from the others'.", "check_against_measurements": {"summary": "Against measurements on chalcogenide films and glasses, this method's mean error, and its root-mean-square error in a change, were: density 3% low and 4% (32 cases, and 1 with no value); Young's modulus 14% low and 20% (32 cases); index 7% high and 11% (18 cases); dielectric constant κ 4% high and 24% (8 cases, and 2 with no value); Tauc gap 22% low and 29% (27 cases). Over amorphous materials of all sorts, they were 1% high and 2% for 50 bond lengths, and 1% high and 13% for 53 coordination numbers. Between like materials the Tauc gap did no better than predicting no change. There were too few cases to judge dielectric constant κ. No formation energy or thermal conductivity was compared.", "properties": {"density": {"bar": "met", "least_change_taken_as_resolved": "10%"}, "Young's modulus": {"bar": "missed, with an error in a change of 20%, against a bar of 13% and 44% for predicting no change", "least_change_taken_as_resolved": "22%"}, "refractive index": {"bar": "missed, with an error in a change of 11%, against a bar of 3.5% and 22% for predicting no change", "least_change_taken_as_resolved": "13%"}, "mean bond length": {"bar": "missed, with an error in a change of 2.7% among films, against a bar of 2% and 22% for predicting no change", "least_change_taken_as_resolved": "4%"}, "mean coordination number": {"bar": "missed, with an error in a change of 13% (15% among films), against a bar of 10% and 69% for predicting no change", "least_change_taken_as_resolved": "17%"}}, "failed": {"Tauc gap, between like materials": "an error in a change of 29%, against a bar of 9% and 24% for predicting no change"}}, "atoms_in_the_cell": {"Ge": 32, "Se": 68}, "density_g_per_cm3": 4.063, "youngs_modulus_gpa": 13.021, "mean_coordination": 2.64, "mean_bond_length_angstrom": 2.376, "formation_energy_ev_per_atom": -0.2, "bulk_modulus_gpa": 10.91, "shear_modulus_gpa": 5.004, "failures": [], "structure_from_the_learned_potential": {"cubic_cell_side_angstrom": 14.511, "positions_angstrom": {"Ge": [[1.386, 11.741, 7.421], [14.382, 5.08, 9.668], [0.638, 10.153, 13.747], [11.518, 9.751, 13.178], [13.44, 6.264, 7.102], [14.047, 3.506, 12.746], [14.188, 13.921, 8.793], [13.487, 11.551, 11.057], [7.291, 8.326, 9.873], [11.905, 2.063, 1.131], [12.242, 8.163, 5.101], [10.628, 8.596, 2.116], [3.408, 9.786, 5.357], [0.985, 2.9, 1.415], [7.362, 13.442, 5.494], [7.554, 6.687, 2.408], [4.74, 1.504, 5.502], [9.535, 10.773, 4.653], [11.158, 1.295, 11.497], [1.013, 0.651, 3.926], [4.69, 3.382, 8.463], [13.019, 1.016, 5.676], [4.439, 7.533, 3.734], [13.84, 7.162, 12.448], [7.714, 5.092, 8.798], [7.671, 1.954, 7.267], [5.291, 6.493, 0.453], [5.016, 5.846, 10.978], [6.257, 0.022, 12.791], [10.372, 14.27, 3.692], [7.978, 10.345, 11.987], [8.893, 2.271, 13.701]], "Se": [[13.63, 11.642, 8.197], [0.905, 5.054, 7.551], [12.548, 0.927, 7.978], [8.735, 14.363, 7.186], [3.154, 2.659, 6.807], [5.974, 10.949, 13.164], [14.369, 2.869, 10.503], [12.888, 1.495, 13.476], [6.79, 2.575, 5.116], [12.223, 5.855, 9.095], [3.131, 12.787, 11.679], [10.985, 1.818, 4.712], [7.476, 11.106, 5.771], [9.878, 3.37, 11.901], [13.966, 13.53, 4.724], [0.71, 0.561, 1.575], [12.181, 5.771, 5.182], [6.382, 12.84, 14.46], [9.296, 3.52, 7.965], [8.045, 7.989, 12.09], [8.06, 14.033, 3.268], [6.071, 1.539, 8.951], [5.792, 5.176, 7.461], [3.37, 6.492, 1.894], [7.664, 10.638, 9.637], [5.005, 13.688, 5.835], [7.13, 4.79, 11.101], [6.532, 2.117, 13.881], [8.708, 7.171, 8.378], [2.311, 11.266, 0.511], [0.323, 7.92, 14.454], [1.196, 10.38, 11.488], [4.603, 9.867, 3.34], [9.986, 11.441, 12.609], [12.78, 9.04, 2.988], [9.17, 10.439, 2.332], [14.154, 14.009, 11.097], [1.643, 3.658, 13.8], [13.327, 3.729, 2.061], [12.519, 5.272, 13.024], [2.689, 10.155, 8.608], [2.902, 7.47, 5.512], [0.254, 2.53, 5.132], [3.967, 6.453, 13.039], [9.633, 14.496, 13.268], [12.31, 8.598, 11.285], [3.489, 1.175, 3.415], [13.976, 8.525, 6.66], [2.972, 3.445, 2.73], [10.686, 7.933, 14.392], [4.265, 0.352, 11.585], [4.967, 7.867, 9.731], [1.079, 6.641, 10.964], [9.85, 6.48, 2.89], [8.191, 14.248, 11.382], [9.774, 3.094, 1.243], [3.44, 4.156, 10.306], [1.561, 11.23, 5.109], [10.189, 8.955, 5.973], [11.612, 14.241, 1.643], [11.115, 12.492, 5.097], [1.862, 14.025, 7.84], [6.681, 8.369, 0.974], [6.498, 6.685, 4.506], [6.793, 4.797, 1.158], [2.043, 13.2, 13.737], [13.074, 11.339, 14.085], [4.612, 10.474, 7.285]]}}, "structure_relaxed_by_dft": {"cubic_cell_side_angstrom": 14.651, "positions_angstrom": {"Ge": [[1.4, 11.995, 7.641], [14.55, 5.061, 9.86], [0.606, 10.301, 13.854], [11.651, 9.798, 13.366], [13.383, 6.251, 7.329], [14.271, 3.504, 13.019], [14.151, 14.132, 8.966], [13.521, 11.666, 11.141], [7.571, 8.205, 9.915], [12.049, 2.01, 1.256], [12.071, 8.165, 5.3], [10.67, 8.586, 2.165], [3.402, 10.085, 5.42], [0.938, 2.72, 1.707], [7.352, 13.599, 5.377], [7.553, 6.844, 2.291], [4.944, 1.736, 5.117], [9.478, 10.877, 4.622], [11.354, 1.539, 11.637], [1.373, 0.471, 4.526], [4.799, 3.457, 8.245], [13.099, 1.032, 5.805], [4.434, 7.964, 3.538], [13.992, 7.188, 12.623], [7.925, 4.934, 8.924], [7.779, 1.836, 7.319], [5.35, 6.75, 0.236], [5.107, 5.856, 10.906], [6.418, 14.592, 12.922], [10.518, 14.323, 3.719], [8.144, 10.26, 12.05], [9.038, 2.226, 13.906]], "Se": [[13.775, 11.769, 8.418], [0.819, 5.173, 7.694], [12.471, 0.898, 8.125], [8.695, 14.317, 7.201], [3.341, 2.868, 6.479], [6.039, 11.084, 12.879], [0.006, 2.868, 10.755], [13.016, 1.535, 13.705], [7.154, 2.586, 5.146], [12.326, 5.725, 9.406], [3.085, 12.974, 11.898], [11.0, 1.714, 4.81], [7.378, 11.253, 5.655], [9.931, 3.526, 12.196], [13.998, 13.692, 5.007], [0.849, 0.446, 1.981], [11.953, 5.78, 5.507], [6.489, 12.756, 14.439], [9.457, 3.251, 8.242], [8.167, 7.886, 12.191], [8.211, 14.116, 3.196], [6.021, 1.533, 8.873], [6.151, 5.179, 7.411], [3.413, 7.065, 1.613], [8.025, 10.505, 9.664], [5.014, 14.02, 5.456], [7.165, 4.719, 11.198], [6.705, 1.951, 14.185], [9.052, 6.965, 8.539], [2.286, 11.392, 0.494], [0.366, 8.048, 14.57], [1.118, 10.601, 11.582], [4.547, 10.335, 3.367], [9.991, 11.423, 12.944], [12.778, 8.92, 3.182], [9.21, 10.437, 2.286], [14.038, 14.132, 11.292], [1.621, 3.597, 14.217], [13.414, 3.645, 2.245], [12.714, 5.279, 13.212], [2.801, 10.44, 8.781], [2.92, 7.75, 5.35], [0.155, 2.524, 5.374], [4.012, 6.392, 12.975], [9.875, 0.002, 13.245], [12.443, 8.624, 11.464], [4.239, 1.91, 2.848], [13.789, 8.551, 6.883], [2.834, 3.778, 2.808], [10.882, 7.939, 14.578], [4.397, 0.295, 11.751], [5.23, 7.878, 9.646], [1.091, 6.659, 11.137], [9.815, 6.48, 2.878], [8.32, 14.408, 11.454], [9.861, 2.936, 1.361], [3.497, 4.26, 10.069], [1.473, 11.448, 5.334], [9.966, 9.008, 5.975], [11.828, 14.322, 1.711], [11.22, 12.424, 4.985], [1.719, 14.311, 8.099], [6.832, 8.568, 0.793], [6.448, 7.033, 4.362], [6.724, 4.982, 1.049], [2.018, 13.403, 13.973], [13.157, 11.419, 14.282], [4.654, 10.724, 7.351]]}}, "run_times": ["melt and quench on a learned NEP in LAMMPS, and an anneal on PET-MAD-S 1.6, 6 runs (100 atoms): 703 to 922 s each on 4 vCPUs (Intel Xeon).", "r²SCAN+rVV10 relaxation in VASP, 6 runs (100 atoms): 355 to 1,779 s each on 16 vCPUs (AMD EPYC, Intel Xeon).", "r²SCAN response to a field in VASP, 4 runs (100 atoms): 1,090 to 2,233 s each on 16 vCPUs (AMD EPYC, Intel Xeon).", "r²SCAN+rVV10 force constants in VASP, 4 runs (100 atoms): 424 to 701 s each on 16 vCPUs (AMD EPYC, Intel Xeon).", "r²SCAN+rVV10 elastic constants in VASP, 6 runs (100 atoms): 598 to 1,187 s each on 16 vCPUs (AMD EPYC, Intel Xeon).", "HSE06 levels in VASP, 4 runs (100 atoms): 159 to 283 s each on 16 vCPUs (AMD EPYC, Intel Xeon).", "r²SCAN optical spectrum in VASP, 4 runs (100 atoms): 436 to 588 s each on 16 vCPUs (AMD EPYC, Intel Xeon)."]}